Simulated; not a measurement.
{"formula": "SrAlH5", "space_group": "Pbcm", "property": "Bader charges", "method": {"name": "r²SCAN, with Bader's analysis of the density", "program": "our DFT code", "known_error": "In our tests on over 100 crystals, our DFT code's and VASP's mean charges of an element differed by 0.01 e in the median, and by about 0.3 e at most, in perchlorates, where our DFT code's match a calculation with all the electrons."}, "notes": ["Sites are numbered by element in the order of the structure's list, and are given only where an element's atoms differ by 0.05 e or more.", "A Bader charge is not an oxidation state: in a salt it's usually smaller, and in an alloy it also counts how the atoms share the space.", "Our own script averages the atoms' charges, and gives any maximum of the density on a bond between two like atoms of a non-metal or metalloid to those atoms.", "The remaining notes are on the crystal's structure and ground state.", "A real form can lie above another if it is made at high pressure or temperature. DFT can also misrank two forms, as r²SCAN puts rutile above anatase, and hcp Co above bcc.", "The gap in r²SCAN is typically 20 to 30% too narrow, by our tests."], "values": {"mean_charges_e": {"Sr": 1.55, "Al": 2.35, "H": -0.78}, "charges_of_unlike_sites_e": {"H1": -0.82, "H2": -0.77, "H3": -0.76, "H4": -0.78}, "mean_basin_volumes_Å3": {"Sr": 17.9, "Al": 4.5, "H": 10.0}}, "structure": {"cell": {"a": 4.633, "b": 12.482, "c": 5.023}, "sites": [["Sr", "4d", 0.2227, 0.0966, 0.25], ["Al", "4d", 0.2212, 0.8358, 0.25], ["H", "4c", 0.9527, 0.25, 0], ["H", "4d", 0.0993, 0.4077, 0.25], ["H", "4d", 0.4871, 0.2617, 0.25], ["H", "8e", 0.3185, 0.5785, 0.5022]], "relaxed_in": "r²SCAN", "starting_structure": "a measured one, of the deuterated compound, from the Crystallography Open Database"}, "ground_state": {"method": "r²SCAN", "program": "our DFT code", "energy_above_hull_meV_per_atom": 8, "magnetic_order": "none"}, "notes_on_the_results": {"notes": ["The remaining notes are on the crystal's structure and ground state.", "The crystal lies 8 meV per atom above another structure of this formula, one from the Materials Project in space group P2_12_12_1."]}, "run_times": {"this_property": ["Our DFT code, r²SCAN single point with Bader charges (28 atoms, 128 k-points): 7 s on 16 vCPUs (AMD EPYC)."]}}